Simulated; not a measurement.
{"formula": "Ta3Mn8Si", "space_group": "P3m1", "property": "relaxed structure and formation energy", "method": {"name": "r²SCAN", "program": "dft", "known_error": "On magnetic metals in our tests, it missed measured formation enthalpies by 0.08 eV per atom and volumes by 2% on average. Its competing phases and elements may have used any of our builds. Put on one zero, their energies agreed within 0.13 meV per atom in nine of ten, but about one magnetic run in fifty ended in another state."}, "notes": ["A learned potential took the relaxation's first steps, and DFT finished it. No distortion of lower symmetry was looked for, except any that an order of spins or orbitals brings, so the crystal may be unstable against one.", "The values with spin–orbit coupling rest on a further run, with no atom moved and the spins started along c. All the others leave it out.", "The hull is built from a list of measured and predicted phases of these elements, in the same method. Most of those were relaxed by a learned potential and then loosely by DFT, which in a few left the potential's cell as it was.", "In our tests the cohesive energies of 22 transition metals missed by 0.4 eV per atom on average, and a compound carries its elements' errors in proportion.", "The states at the Fermi level are averaged over about 0.1 eV.", "A label such as Ta1 counts that element's sites, in the structure's order.", "The formation energy is relative to bcc Ta, antiferromagnetic δ-Mn (lower in r²SCAN than its usual form) and diamond Si.", "Our list of phases has no other structure of this formula, so none was compared.", "The relaxed crystal is itself among the listed phases, one from the Materials Project.", "A non-collinear magnetic order, of which none was calculated, may be lower.", "r²SCAN can give a metal moments that are too large, or that the real one lacks, and can choose the wrong order."], "caution": "Some of these results are doubtful; see the notes after them.", "structure": {"cell": {"a": 4.881, "c": 7.84}, "sites": [["Ta", "1a", 0, 0, 0], ["Ta", "1a", 0, 0, 0.3712], ["Ta", "1b", "1/3", "2/3", 0.515], ["Mn", "1c", "2/3", "1/3", 0.428], ["Mn", "1c", "2/3", "1/3", 0.932], ["Mn", "3d", 0.4942, 0.5058, 0.18], ["Mn", "3d", 0.8373, 0.1627, 0.686], ["Si", "1b", "1/3", "2/3", 0.8709]], "relaxed_in": "r²SCAN", "before_relaxation": {"source": "a calculated one from the Alexandria database", "space_group": "P3m1", "cell": {"a": 4.75, "c": 7.82}, "sites": [["Ta", "1a", 0, 0, 0], ["Ta", "1a", 0, 0, 0.3769], ["Ta", "1b", "1/3", "2/3", 0.5227], ["Mn", "1c", "2/3", "1/3", 0.433], ["Mn", "1c", "2/3", "1/3", 0.9387], ["Mn", "3d", 0.4927, 0.5073, 0.1901], ["Mn", "3d", 0.838, 0.162, 0.6951], ["Si", "1b", "1/3", "2/3", 0.8823]]}}, "values": {"formation_energy_eV_per_atom": -0.052, "energy_above_hull_meV_per_atom": 145, "cohesive_energy_eV_per_atom": 4.58, "band_gap_eV": 0.0, "states_at_fermi_level_per_eV_per_atom": 0.71, "unenhanced_sommerfeld_coefficient_mJ_per_K2_per_mol_of_atoms": 1.68, "density_g_per_cm3": 10.37, "volume_Å3_per_atom": 13.48, "magnetic_order": "antiferromagnetic", "kind_of_order_is_decided_in_this_method": true, "net_moment_μB_per_formula_unit": 0.0, "formation_energy_with_spin_orbit_eV_per_atom": -0.056, "band_gap_with_spin_orbit_eV": 0.0, "states_at_fermi_level_with_spin_orbit_per_eV_per_atom": 0.7, "dimensions_of_bonding": 3, "is_polar": true, "nearest_neighbours_Å": {"Mn–Mn": 2.36, "Mn–Si": 2.78, "Ta–Mn": 2.78}, "neighbours": {"Ta1": "12 Mn (9 at 2.82 and 3 at 2.87 Å), 1 Ta at 2.91 Å and 3 Si at 2.99 Å", "Ta2": "12 Mn (3 at 2.83, 3 at 2.85 and 6 at 2.86 Å) and 4 Ta (1 at 2.91 and 3 at 3.03 Å)", "Ta3": "12 Mn (6 at 2.78, 3 at 2.90 and 3 at 2.96 Å), 1 Si at 2.79 Å and 3 Ta at 3.03 Å", "Mn1": "6 Mn (3 at 2.43 and 3 at 2.48 Å) and 6 Ta (3 at 2.85 and 3 at 2.90 Å) [icosahedron]", "Mn2": "6 Mn (3 at 2.41 and 3 at 2.43 Å), 3 Si at 2.86 Å and 3 Ta at 2.87 Å [icosahedron]", "Mn3": "6 Mn (2 at 2.36, 2 at 2.43 and 2 at 2.53 Å), 1 Si at 2.78 Å and 5 Ta (2 at 2.82, 2 at 2.86 and 1 at 2.96 Å) [icosahedron]", "Mn4": "6 Mn at 2.38 to 2.50 Å, 4 Ta (2 at 2.78, 1 at 2.82 and 1 at 2.83 Å) and 2 Si at 2.84 Å [icosahedron]", "Si": "12 Mn (3 at 2.78, 6 at 2.84 and 3 at 2.86 Å) and 4 Ta (1 at 2.79 and 3 at 2.99 Å)"}, "lowest_mixture_of_other_formulas": [{"formula": "Ta2Mn3Si", "space_group": "P6_3/mmc", "share_of_atoms": 0.5, "formation_energy_eV_per_atom": -0.35, "structure_is_by_analogy": true}, {"formula": "Mn", "share_of_atoms": 0.333}, {"formula": "TaMn", "space_group": "Pm-3m", "share_of_atoms": 0.167, "formation_energy_eV_per_atom": -0.131, "structure_is_by_analogy": true}], "energy_above_that_mixture_meV_per_atom": 145}, "notes_on_the_results": {"notes": ["In its magnetic order, a distortion strains the crystal by up to 1.1% and shifts atoms by up to 0.08 Å, which is averaged out in the structure that is given."]}, "run_times": {"relaxation_and_ground_state": ["The learned potential PET-OMat, first guess at the structure, which DFT may not use (12 atoms): 11 s on 4 vCPUs (AMD EPYC).", "r²SCAN single point, 3 runs (12 atoms, spin-polarised): from 96 s (240 k-points, light settings) to 8.9 min (243 k-points, light settings) on 4 vCPUs (Intel Xeon), summing to 14 min.", "r²SCAN single point (12 atoms, 288 k-points, spin-polarised, light settings): 3.4 min on 16 vCPUs (Intel Xeon).", "r²SCAN relaxation, 6 runs (spin-polarised): from 28 s (12 atoms, 288 k-points, 8 steps) to 2.7 min (24 atoms, 135 k-points, 7 steps) on 16 vCPUs (Intel Xeon), summing to 9.2 min.", "r²SCAN single point, 23 runs (12 atoms, light settings): from 18 s (243 k-points) to 90 s (240 k-points, spin-polarised) on 4 vCPUs (Intel Xeon), summing to 20 min.", "r²SCAN single point, 48 runs (spin-polarised): from 11 s (12 atoms, 243 k-points, light settings) to 2.6 min (24 atoms, 400 k-points) on 16 vCPUs, summing to 38 min.", "r²SCAN single point, with its SCF unconverged (12 atoms, 288 k-points, spin-polarised, light settings): 10 min on 4 vCPUs (Intel Xeon).", "r²SCAN single point with band energies (24 atoms, 400 k-points, bands at 204 k-points, spin-polarised): 5.3 min on 16 vCPUs (Intel Xeon).", "r²SCAN single point with density of states (24 atoms, 72 k-points, 576-point k-mesh for the density of states, spin-polarised): 2.1 min on 16 vCPUs (Intel Xeon).", "r²SCAN+SOC single point with density of states (24 atoms, 72 k-points, 576-point k-mesh for the density of states): 3.0 min on 16 vCPUs (Intel Xeon).", "Together these used 19 vCPU-hours."]}}